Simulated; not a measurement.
{"formula": "Ga2TeS2", "space_group": "Cc", "property": "refractive index and optical absorption", "method": {"name": "r²SCAN+rVV10 by independent particles, moved to HSE06's gap, without excitons, local fields, phonons or spin–orbit coupling", "program": "dft", "known_error": "In our tests on 54 crystals with direct gaps over 1.2 eV, it missed the refractive index measured below the gap by 3% on average, while Abbe numbers were about a quarter too high, and absorption near the edge was often only half the measured."}, "notes": ["If p, d or f levels of Te form a band edge, spin–orbit coupling mixes them, which can shrink the spread between polarisations.", "The onsets share the error of HSE06's gap. In our tests on 150 semiconductors to which it gave 1 to 4 eV, HSE06 missed the measured gap by 0.3 eV on average, and was up to about 1 eV too narrow in ionic ones.", "The remaining notes are on the crystal's structure and ground state.", "The gap in r²SCAN+rVV10 is typically 20 to 30% too narrow, by our tests."], "caution": "Some of these results are doubtful; see the notes after them.", "values": {"refractive_index_at_long_wavelengths": 2.55, "electronic_permittivity": 6.5, "refractive_index_at_589_nm": 2.74, "refractive_index_at_589_nm_by_polarisation": {"at 9° from a": 2.7, "along b": 2.73, "nearly perpendicular to the ab plane": 2.79}, "birefringence_at_long_wavelengths": 0.075, "birefringence_at_589_nm": 0.096, "abbe_number": null, "onset_of_direct_absorption_at_1_per_μm_eV": 2.78, "onset_above_band_gap_eV": 0.08, "onset_of_direct_absorption_at_10_per_μm_eV": 3.31, "direct_absorption_at_589_nm_per_μm": 0, "efficiency_of_an_ideal_solar_cell_0.5_μm_thick_by_direct_absorption_percent": 7.1}, "structure": {"cell": {"a": 11.48, "b": 6.941, "c": 7.448, "beta": 121.27}, "sites": [["Ga", "4a", 0, 0.0511, 0], ["Ga", "4a", 0.1688, 0.3859, 0.5122], ["Te", "4a", 0.0128, 0.4145, 0.1061], ["S", "4a", 0.2002, 0.095, 0.6541], ["S", "4a", 0.3659, 0.4336, 0.1321]], "relaxed_in": "r²SCAN+rVV10", "starting_structure": "a calculated one from the Open Quantum Materials Database"}, "ground_state": {"method": "r²SCAN+rVV10", "program": "dft", "energy_above_hull_meV_per_atom": 53, "magnetic_order": "none"}, "notes_on_the_results": {"notes": ["Every transition is moved up by 0.53 eV, which makes the least direct gap 2.71 eV, as in HSE06. That is also its band gap.", "The transition across r²SCAN+rVV10's least direct gap, at Γ, is allowed: its Kane energy 2|p|²/m is 2.44 eV, as a mean over polarisations.", "Some polarisation reaches 1 per μm at 2.71 eV, and at 3.06 eV all of them do, a spread of 0.35 eV. The first polarisation lies at 14° from c and the last along b, 90° apart.", "Up to 10 eV, the mean ε₂, smoothed by 0.1 eV, has peaks of 9.0 at 4.6 eV and 11 at 6.1 eV.", "The mean index rises by 0.1794 from 656 to 486 nm, for an Abbe number of 9.7, which doesn't count, since the crystal absorbs at or near those wavelengths.", "Sunlight (AM1.5G) offers 3.9 mA/cm² above the band gap of 2.71 eV, of which a film 500 nm thick on a mirror, with no reflection at its front, absorbs 3.2. With only the radiative loss of a perfect absorber with that gap, a film's efficiency would be 7.1%.", "Spin–orbit coupling, which is left out, narrows the least direct gap by 0.08 eV, and may move the onsets by as much.", "The remaining notes are on the crystal's structure and ground state.", "The crystal lies 53 meV per atom above another structure of this formula, one from the Materials Project in space group I4_1md."]}, "run_times": {"this_property": ["HSE06 single point with band energies (10 atoms, 36 k-points, bands at 3 k-points): 20 s on 16 vCPUs (AMD EPYC).", "r²SCAN+rVV10 single point with independent-particle optics (10 atoms, 72 k-points, 36-point k-mesh for the optics, 101 bands, k·p interpolation between the k-points): 64 s on 4 vCPUs (AMD EPYC).", "r²SCAN+rVV10 single point with independent-particle optics (10 atoms, 72 k-points, 1 k-point for the optics, 18 empty bands): 49 s on 4 vCPUs (AMD EPYC).", "Together these used 13 vCPU-minutes."]}}